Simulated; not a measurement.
{"formula": "YNi2Sn2", "space_group": "P4/nmm", "property": "Mössbauer parameters", "of": {"nucleus": "119Sn"}, "method": {"name": "r²SCAN", "program": "dft", "known_error": "In our tests its isomer shifts missed 27 measured ones by 0.12 mm/s on average, and its splittings were typically a quarter off, and too large for tin(II)."}, "notes": ["The parameters are for atoms at rest. Velocities are for the γ ray of 23.87 keV. The splitting has the sign of eQVzz, for the excited level's tabulated quadrupole moment Q of −132 mb (Stone, IAEA, INDC(NDS)-0833, 2021). A site's number counts its element's sites in the structure's order.", "The isomer shift is against CaSnO₃ or SnO₂, from the density at the nucleus by a straight line that is fitted to the measured shifts of 27 sites. How well it ranks similar crystals hasn't been tested.", "Spin–orbit coupling is left out, which can move the gradients at and beside Sn. In our tests it moved some heavy elements' by next to nothing, and Bi's in Bi₂Se₃ by over half."], "caution": "The crystal's structure or ground state is in some doubt; see the notes after the results.", "values": {"sites": {"Sn1": {"isomer_shift_mm_per_s": 1.61, "quadrupole_splitting_mm_per_s": 0.85, "Vzz_1e21_V_per_m2": -10.2, "asymmetry": 0, "Vzz_axis": "along c"}, "Sn2": {"isomer_shift_mm_per_s": 1.61, "quadrupole_splitting_mm_per_s": -0.08, "Vzz_1e21_V_per_m2": 0.92, "asymmetry": 0, "Vzz_axis": "along c (towards a neighbouring Ni)"}}, "mean_isomer_shift_mm_per_s": 1.61}, "structure": {"origin_choice": 2, "cell": {"a": 4.345, "c": 10.106}, "sites": [["Y", "2c", 0.25, 0.25, 0.2366], ["Ni", "2a", 0.75, 0.25, 0], ["Ni", "2c", 0.25, 0.25, 0.6297], ["Sn", "2b", 0.75, 0.25, 0.5], ["Sn", "2c", 0.25, 0.25, 0.8735]], "relaxed_in": "r²SCAN", "starting_structure": "a calculated one from the Open Quantum Materials Database"}, "ground_state": {"method": "r²SCAN", "program": "dft", "energy_above_hull_meV_per_atom": 14, "magnetic_order": "none"}, "notes_on_the_results": {"notes": ["By Löwdin's projections, Sn1's valence shell holds 1.37 s and 2.99 p electrons, of which the p orbital along the axis of Vzz holds 1.14 electrons, and the two across it 0.92 each on average; Sn2's valence shell holds 1.40 s and 3.23 p electrons, of which the p orbital along the axis of Vzz holds 1.04 electrons, and the two across it 1.09 each on average. These counts move charge from anions to cations, so they compare only between sites with like neighbours, and to about 0.03 electron. In our tests such counts followed large changes of a gradient, but not always those of about 10%. In a few test crystals an s electron was worth about +3.6 mm/s of shift, and a p electron −0.4.", "The remaining notes are on the crystal's structure and ground state.", "Learned potentials relaxed some other structures of this formula and put them higher, and DFT didn't calculate them, so one may still be lower."]}, "run_times": {"this_property": ["r²SCAN single point with electric field gradients (10 atoms, 2,048 k-points): 22 s on 16 vCPUs (AMD EPYC).", "r²SCAN single point with electric field gradients (10 atoms, 968 k-points): 43 s on 4 vCPUs (AMD EPYC).", "r²SCAN single point (10 atoms, 486 k-points): 32 s on 4 vCPUs (AMD EPYC).", "Together these used 11 vCPU-minutes."]}}